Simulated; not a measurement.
{"formula": "NaPbCrCl6", "space_group": "P-31c", "property": "magnetic ordering temperature, exchange couplings and magnons", "method": {"name": "r²SCAN+U+rVV10 (U = 1 eV on Cr) fit to collinear orders' energies, with a classical Monte Carlo", "program": "The DFT code and UppASD 6.0.2", "known_error": "On oxides and fluorides with a U it was mostly too low, and came within a quarter of the measured ordering temperature for 7 of 9 in our first test but only 1 of 11 in a second, where it gave 0.1 to 2 times the measured one, and it was far too high for a ferromagnetic iodide."}, "notes": ["These values belong to the calculated collinear order, which may well not be the real one, and another order would have others.", "The couplings are from the energies of collinear orders, with the relaxed crystal held. 9 runs were made, in cells of up to 36 atoms. The k-meshes have 12 to 32 points.", "The model leaves out anisotropy, which can hold a collinear order against a small gain.", "The Curie–Weiss temperature is much rougher than an ordering temperature, and can have the wrong sign where couplings compete.", "A coupling's neighbours are the number of such pairs that an atom of its first site has, on average.", "With the same couplings, quantum spins S would have mean-field and Curie–Weiss temperatures (S + 1)/S times as large as these classical ones.", "With a U the couplings and magnons may still be too strong. Classical spins order too low, which can hide that in the temperature.", "The values leave out spin–orbit coupling.", "The remaining notes are on the crystal's structure and ground state.", "In our tests on five chlorides and bromides, the gap in r²SCAN with a U was up to 1.5 eV too narrow.", "r²SCAN+U+rVV10 can choose the wrong magnetic order, or give one to a crystal that really has none."], "caution": "Some of these results are doubtful; see the notes after them.", "structure": {"cell": {"a": 6.822, "c": 11.31}, "sites": [["Na", "2b", 0, 0, 0], ["Pb", "2c", "1/3", "2/3", 0.25], ["Cr", "2d", "2/3", "1/3", 0.25], ["Cl", "12i", 0.0572, 0.3808, 0.6274]], "relaxed_in": "r²SCAN+U+rVV10 (U = 1 eV on Cr)", "starting_structure": "a calculated one from the Alexandria database"}, "values": {"curie_temperature_K": null, "mean_field_temperature_K": null, "curie_weiss_temperature_K": 2.4, "model_keeps_the_order": false, "magnon_bandwidth_meV": null, "mean_spins_with_what_they_induce_μB": {"Cr": 3.0}, "chief_couplings": [{"pair": "Cr–Cr", "distance_Å": 6.82, "neighbours": 6, "J_meV": -0.16}, {"pair": "Cr–Cr", "distance_Å": 6.89, "neighbours": 6, "J_meV": 0.26}]}, "ground_state": {"method": "r²SCAN+U+rVV10", "program": "dft", "energy_above_hull_meV_per_atom": 49, "magnetic_order": "ferromagnetic", "kind_of_order_is_decided_in_this_method": false}, "notes_on_the_results": {"notes": ["They are fitted to E = −Σ J e·e over pairs of unit vectors, so a positive J favours parallel spins. There are 2 couplings, out to 6.9 Å, which take in those of longer bonds. The fit misses the energies by 0.02 meV per spin, where those energies span 1.7 meV per spin. One of the orders lies 0.10 meV per spin below the calculated order.", "All of one atom's couplings add up to: Cr +0.61 meV.", "Cooled in UppASD, the model ends in a spiral or canted state, 0.15 meV per spin below this order. That gain is 33.5% of the cooled state's energy. In that state the Cr–Cr pairs at 6.82 Å that are parallel in this order have a mean cosine of −0.09, and the Cr–Cr pairs at 6.89 Å that are parallel in this order have a mean cosine of +0.53.", "In a classical Monte Carlo (UppASD) the cooled state orders at 1.1 K, against 3.5 K in mean field. Since that state isn't the collinear order that was calculated, neither of its temperatures is given as a value. In one direction the order has next to no stiffness, so the Monte Carlo's figure depends much on the shape of the sample that was simulated, and isn't given as a value.", "The remaining notes are on the crystal's structure and ground state.", "The magnetic order is undecided, since the lowest states are too close to rank with confidence.", "The gap depends on the order: in r²SCAN+U+rVV10 and on the same k-points, another state, with opposed spins and no net moment, has a gap that is 0.10 eV wider."]}, "run_times": {"this_property": ["r²SCAN+U+rVV10 single point, 2 runs (18 atoms, 32 k-points, spin-polarised): 34 to 41 s each on 4 vCPUs (Intel Xeon).", "r²SCAN+U+rVV10 single point, 7 runs (36 atoms, spin-polarised): from 15 s (16 k-points) to 28 s (12 k-points) on 16 vCPUs (Intel Xeon), summing to 2.4 min.", "UppASD, classical Heisenberg Monte Carlo temperature scan with the model's ground state (2 spins and 12 couplings per cell, supercells of some thousands of spins): 32 s on 16 vCPUs (AMD EPYC).", "Together these used 52 vCPU-minutes."]}}